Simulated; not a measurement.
{"formula": "C6H4Ag2N4", "space_group": "P2_1/c", "property": "Bader charges", "method": {"name": "r²SCAN+rVV10, with Bader's analysis of the density", "program": "our DFT code", "known_error": "In our tests on over 100 crystals, our DFT code's and VASP's mean charges of an element differed by 0.01 e in the median, and by about 0.3 e at most, in perchlorates, where our DFT code's match a calculation with all the electrons."}, "notes": ["Sites are numbered by element in the order of the structure's list, and are given only where an element's atoms differ by 0.05 e or more.", "A Bader charge is not an oxidation state: in a salt it's usually smaller, and in an alloy it also counts how the atoms share the space.", "Our own script averages the atoms' charges, and gives any maximum of the density on a bond between two like atoms of a non-metal or metalloid to those atoms.", "The remaining notes are on the crystal's structure and ground state.", "The gap in r²SCAN+rVV10 is typically 20 to 30% too narrow, by our tests."], "structure": {"cell": {"a": 9.219, "b": 5.919, "c": 6.381, "beta": 95.72}, "sites": [["Ag", "4e", 0.0027, 0.1963, 0.1777], ["C", "4e", 0.3305, 0.6938, 0.9821], ["C", "4e", 0.3353, 0.15, 0.3497], ["C", "4e", 0.424, 0.5106, 0.9605], ["N", "4e", 0.197, 0.6445, 0.8921], ["N", "4e", 0.2001, 0.0671, 0.3085], ["H", "4e", 0.3526, 0.6448, 0.5572], ["H", "4e", 0.3611, 0.1823, 0.7984]], "relaxed_in": "r²SCAN+rVV10", "starting_structure": "a measured one from the Crystallography Open Database"}, "values": {"mean_charges_e": {"Ag": 0.51, "C": 0.3, "N": -0.8, "H": 0.1}, "charges_of_unlike_sites_e": {"C1": 0.46, "C2": 0.44, "C3": -0.01}, "mean_basin_volumes_Å3": {"Ag": 22.1, "C": 9.9, "N": 11.5, "H": 5.9}}, "ground_state": {"method": "r²SCAN+rVV10", "program": "our DFT code", "energy_above_hull_meV_per_atom": 310, "magnetic_order": "none"}, "notes_on_the_results": {"notes": ["The remaining notes are on the crystal's structure and ground state.", "Its volume ends 6% smaller than in the measured structure from which it began. The calculation leaves out thermal and zero-point expansion."]}, "run_times": {"this_property": ["Our DFT code, r²SCAN+rVV10 single point with Bader charges (32 atoms, 120 k-points): 18 s on 16 vCPUs (AMD EPYC)."]}}